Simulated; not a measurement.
{"formula": "Sr3Sn2", "space_group": "P4_32_12", "property": "refractive index and optical absorption", "method": {"name": "r²SCAN by independent particles, moved to HSE06's gap, without excitons, local fields, phonons or spin–orbit coupling", "program": "dft", "known_error": "In our tests on 54 crystals with direct gaps over 1.2 eV, it missed the refractive index measured below the gap by 3% on average, while Abbe numbers were about a quarter too high, and absorption near the edge was often only half the measured."}, "notes": ["Coordinates of k are in the reciprocal axes of the conventional cell."], "structure": {"cell": {"a": 6.43, "c": 17.091}, "sites": [["Sr", "4a", 0.1727, 0.1727, 0], ["Sr", "8b", 0.0903, 0.3449, 0.3879], ["Sn", "8b", 0.0915, 0.179, 0.7995]], "relaxed_in": "r²SCAN", "starting_structure": "a guess, made by putting other elements into another crystal's structure, and relaxing or resizing it with learned potentials"}, "values": {"refractive_index_at_long_wavelengths": 4.29, "electronic_permittivity": 18.4, "refractive_index_at_589_nm": 3.22, "refractive_index_at_589_nm_by_polarisation": {"across c": 3.38, "along c": 2.88}, "birefringence_at_long_wavelengths": 0.041, "birefringence_at_589_nm": 0.496, "abbe_number": null, "onset_of_direct_absorption_at_1_per_μm_eV": 0.84, "onset_above_band_gap_eV": 0.26, "onset_of_direct_absorption_at_10_per_μm_eV": 1.01, "direct_absorption_at_589_nm_per_μm": 59, "efficiency_of_an_ideal_solar_cell_0.5_μm_thick_by_direct_absorption_percent": 14.9}, "ground_state": {"method": "r²SCAN", "program": "dft", "energy_above_hull_meV_per_atom": 28, "magnetic_order": "none"}, "notes_on_the_results": {"notes": ["Every transition is moved up by 0.07 eV, which makes the least direct gap 0.82 eV, as in HSE06. The band gap in HSE06 is 0.58 eV, and without phonons nothing is absorbed between the two.", "The transition across r²SCAN's least direct gap, at a point near k = (0.21, 0, 0), is weak: its Kane energy 2|p|²/m is 0.41 eV, as a mean over polarisations (0.61 across c and 0.00 along c). The first transition at that point whose mean Kane energy is 1 eV or more lies 0.88 eV higher.", "Some polarisation reaches 1 per μm at 0.83 eV, and at 0.94 eV all of them do, a spread of 0.11 eV. By axis, it is first reached at 0.83 eV across c and 0.94 eV along c.", "Up to 8 eV, the mean ε₂, smoothed by 0.1 eV, has a peak of 22 at 1.7 eV.", "Light of 589 nm lies above the direct gap, so the index there is the real part of a complex one, which we haven't tested and which can change fast with the wavelength. The mean index doesn't rise from 656 nm to 486, where it is 3.72 and 3.04, so it has no Abbe number.", "Sunlight (AM1.5G) offers 63.3 mA/cm² above the band gap of 0.58 eV, of which a film 500 nm thick on a mirror, with no reflection at its front, absorbs 52.6 by direct transitions. With only the radiative loss of a perfect absorber with that gap, a film's efficiency would be 14.9%.", "Spin–orbit coupling, which is left out, narrows the band gap by 0.06 eV, but hardly changes the least direct one.", "The onsets share the error of HSE06's gap. In our tests on 27 semiconductors to which it gave under 1 eV, HSE06 missed the measured gap by 0.2 eV on average.", "The remaining notes are on the crystal's structure and ground state.", "At its size, the gap in r²SCAN is typically 20 to 40% too narrow, by our tests, and can be under half the real one."]}, "run_times": {"this_property": ["HSE06 single point with band energies, 2 runs (20 atoms, 36 k-points): 59 s (bands at 1 k-point) and 64 s (bands at 5 k-points) on 32 vCPUs (Intel Xeon).", "r²SCAN single point with independent-particle optics (20 atoms, 50 k-points, 296 bands, k·p interpolation between the k-points): 6.0 min on 4 vCPUs (Intel Xeon).", "r²SCAN single point with independent-particle optics (20 atoms, 50 k-points, 1 k-point for the optics, 94 empty bands): 2.6 min on 4 vCPUs (Intel Xeon).", "Together these used 1.7 vCPU-hours."]}}